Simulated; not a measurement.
{"formula": "BaLaZrN3", "space_group": "P2_1/m", "property": "lattice thermal conductivity", "of": {"temperature_K": 300}, "method": {"name": "the phonons' Boltzmann equation with three-phonon, four-phonon and isotope scattering, and wave-like tunnelling between branches, on forces from r²SCAN", "program": "The DFT code, phono3py 4.13 and FourPhonon 1.3, with our own scripts for the force constants", "known_error": "In our test of r²SCAN near 300 K on 44 crystals that are bonded in three dimensions, it lay typically 13% above single crystals' measured values and 50% above polycrystals', and one in ten was off by a factor of 2."}, "notes": ["The crystal is taken as perfectly ordered, and any mixing of its elements on one kind of site, as in a solid solution, would usually lower the conductivity, and greatly if their masses differ widely.", "The conductivity is a mean over directions, for the perfect lattice as it is at 0 K, whether or not that survives to this temperature.", "The force constants were fitted to the forces in 118 randomly displaced supercells, with Born charges found by perturbation theory with r²SCAN.", "The strongest bonds set the cubic forces' share, which says little of a loosely held atom.", "The carriers' medians are weighted by the heat that each mode carries, and that of the free path needn't be the product of the other two. These medians follow whichever modes still carry the heat, so more scattering can raise them.", "Branches are counted from the lowest at each wavevector.", "The phonons' mesh has 675 wavevectors, and a listed mode's share of the heat is that of all its equivalent wavevectors together. The modes nearest Γ also stand for the longer waves that the mesh misses, so their shares, and those of the lowest frequencies, depend on the mesh.", "Tunnelling between branches is in the conductivity, and is left out of the shares of the heat and of the medians.", "Wavevectors q are in the reciprocal axes of the conventional cell.", "The remaining notes are on the crystal's structure and ground state.", "The gap in r²SCAN is typically 20 to 30% too narrow, by our tests."], "structure": {"cell": {"a": 6.348, "b": 3.802, "c": 9.007, "beta": 102.67}, "sites": [["Ba", "2e", 0.137, 0.25, 0.186], ["La", "2e", 0.7413, 0.25, 0.4581], ["Zr", "2e", 0.3802, 0.25, 0.8538], ["N", "2e", 0.0802, 0.25, 0.6659], ["N", "2e", 0.5469, 0.25, 0.6775], ["N", "2e", 0.6824, 0.25, 0.0534]], "relaxed_in": "r²SCAN", "starting_structure": "a calculated one from the Alexandria database"}, "values": {"conductivity_W_per_m_K": 4.1, "conductivity_by_axis_W_per_m_K": {"a": 4.2, "b": 4.5, "c": 3.5}, "principal_conductivities_W_per_m_K": [3.5, 4.4, 4.5], "isotopically_pure_conductivity_W_per_m_K": 4.1, "conductivity_in_100_nm_grains_W_per_m_K": 3.1, "conductivity_by_axis_within_one_100_nm_grain_W_per_m_K": {"a": 3.0, "b": 3.5, "c": 2.5}, "frequency_below_which_heat_is_carried_in_100_nm_grains_cm-1": {"50%": 72, "90%": 319}, "percent_of_heat_by_the_lowest_three_branches_in_100_nm_grains": 52, "lattice_thermal_diffusivity_mm2_per_s": 2.1, "isochoric_heat_capacity_MJ_per_m3_K": 2.0, "heat_carriers": {"median_free_path_nm": 23, "median_speed_km_per_s": 2.5, "median_lifetime_ps": 7.9, "percent_of_heat_capacity_that_carries_half_the_heat": 1.2}, "frequency_below_which_heat_is_carried_cm-1": {"50%": 55, "90%": 262}, "percent_of_heat_by_frequency_cm-1": {"0 to 50": 45, "50 to 100": 29, "100 to 150": 9, "150 to 200": 3, "200 to 250": 3, "250 to 300": 3, "300 to 350": 2, "350 to 400": 2, "over 400": 4}, "percent_of_heat_by_branch": {"1": 21, "2": 26, "3": 18, "4": 4, "5": 3, "6": 2, "7 to 36": 27}, "modes_that_carry_the_most_heat": [{"branch": 3, "at": "q = (1/9, 0, 0)", "equivalent_wavevectors": 2, "frequency_cm-1": 36, "speed_km_per_s": 5.9, "lifetime_ps": 32, "percent_of_heat": 2.9}, {"branch": 2, "at": "q = (1/9, 1/15, 0)", "equivalent_wavevectors": 4, "frequency_cm-1": 26, "speed_km_per_s": 3.2, "lifetime_ps": 52, "percent_of_heat": 2.5}, {"branch": 3, "at": "q = (0, 1/15, 0)", "equivalent_wavevectors": 2, "frequency_cm-1": 27, "speed_km_per_s": 4.4, "lifetime_ps": 46, "percent_of_heat": 2.3}, {"branch": 2, "at": "q = (0, 1/15, 0)", "equivalent_wavevectors": 2, "frequency_cm-1": 19, "speed_km_per_s": 3.2, "lifetime_ps": 71, "percent_of_heat": 1.9}, {"branch": 3, "at": "q = (0, 0, 1/5)", "equivalent_wavevectors": 2, "frequency_cm-1": 41, "speed_km_per_s": 5.1, "lifetime_ps": 19, "percent_of_heat": 1.7}, {"branch": 2, "at": "q = (1/9, 0, −1/5)", "equivalent_wavevectors": 2, "frequency_cm-1": 30, "speed_km_per_s": 3.3, "lifetime_ps": 50, "percent_of_heat": 1.7}, {"branch": 3, "at": "q = (1/9, 1/15, 0)", "equivalent_wavevectors": 4, "frequency_cm-1": 44, "speed_km_per_s": 5.2, "lifetime_ps": 14, "percent_of_heat": 1.7}, {"branch": 3, "at": "q = (1/9, 0, −1/5)", "equivalent_wavevectors": 2, "frequency_cm-1": 44, "speed_km_per_s": 4.9, "lifetime_ps": 22, "percent_of_heat": 1.6}], "heat_capacity_weighted_anharmonic_linewidth_percent_of_frequency": 3.1, "cubic_forces_at_classical_thermal_displacements_percent_of_harmonic": 14, "four_phonon_percent_of_heat_carrying_phonons_scattering": 7, "tunnelling_percent_of_conductivity": 10}, "ground_state": {"method": "r²SCAN", "program": "dft", "energy_above_hull_meV_per_atom": 54, "magnetic_order": "none"}, "notes_on_the_results": {"notes": ["The direction of the lowest principal value lies 12° from c.", "The conductivity would be 7% higher without four-phonon scattering, and 1% lower in the relaxation-time approximation.", "Our own correction for the longest sound waves, which phono3py's mesh samples poorly, gives 12% of the conductivity.", "The grains' walls are taken to scatter every phonon. The conductivity in grains includes 0.41 W/(m K) of tunnelling, which was calculated again with the walls' scattering added to the modes' widths. The values by axis within one grain include tunnelling.", "Tunnelling isn't calculated again for the mean values without four-phonon scattering and with one isotope of each element, but is held at 0.40 W/(m K).", "By the fitted force constants, the lowest optical mode at Γ is 66 cm⁻¹, moving the atoms mostly along b, with 90% of its kinetic energy on Ba; and the lowest mode of the waves that double the cell, at q = (0, 0, 1/2), is 40 cm⁻¹, moving the atoms mostly along a, with 68% of its kinetic energy on La and 23% on Ba. A mode can be low because its atoms are heavy, so these shares needn't show which atom is held most loosely.", "A separate calculation of its harmonic spectrum, by frozen waves, found no imaginary mode at its own wavevectors."]}, "run_times": {"this_property": ["Drawing of randomly displaced supercells: 2 s on 4 vCPUs (Intel Xeon).", "r²SCAN single point, 94 runs: from 8 s (48 atoms, 10 k-points) to 32 s (60 atoms, 24 k-points) on 16 vCPUs (AMD EPYC), summing to 23 min.", "r²SCAN single point, 28 runs (36 atoms): from 21 s to 31 s (both of those: 12 k-points) on 4 vCPUs (AMD EPYC), summing to 12 min.", "r²SCAN DFPT permittivity and Born charges with their ground state (12 atoms, 120 k-points, further k-points of its own for the field's response): 36 s on 16 vCPUs (AMD EPYC).", "phono3py and FourPhonon, phonon Boltzmann transport with three-phonon scattering and randomly sampled four-phonon processes, after a fit of force constants to given forces (12 atoms, 675 three-phonon q-points): 5.9 min on 16 vCPUs (AMD EPYC).", "Together these used 8.6 vCPU-hours."]}}